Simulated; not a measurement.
{"formula": "BaSb2Se4", "space_group": "P2_1/c", "property": "point defect", "of": {"defect": "Se vacancy", "site": ["Se", "4e", 0.2321, 0.1553, 0.5717]}, "method": {"name": "DD-RSH-CAM supercell at one k-point, with the atoms held where r²SCAN+rVV10 left them after a search in PBEsol, and corrected for its size", "program": "VASP 6.6.1, with our DFT code for the band gap and the permittivities, and pydefect 0.10.1 for the correction", "known_error": "Seven anion vacancies' levels were 0.2 eV from measured ones on average."}, "notes": ["The remaining notes are on the crystal's structure and ground state.", "The gap in r²SCAN+rVV10 is typically 20 to 30% too narrow, by our tests."], "caution": "Some of these results are doubtful; see the notes after them.", "values": {"host_band_gap_eV": 1.74, "stable_charges": [2, 0], "further_charges_may_be_stable": true, "transition_levels": [{"charges": "+2/0", "above_valence_band_eV": 0.78, "below_conduction_band_eV": 0.96}]}, "structure": {"cell": {"a": 8.572, "b": 20.863, "c": 12.495, "beta": 132.21}, "sites": [["Ba", "4e", 0.1572, 0.1913, 0.1053], ["Ba", "4e", 0.3378, 0.7039, 0.8951], ["Sb", "4e", 0.0106, 0.5058, 0.3551], ["Sb", "4e", 0.1611, 0.6224, 0.1422], ["Sb", "4e", 0.3773, 0.1108, 0.882], ["Sb", "4e", 0.3956, 0.0347, 0.5936], ["Se", "4e", 0.0168, 0.0362, 0.6654], ["Se", "4e", 0.1906, 0.6454, 0.3595], ["Se", "4e", 0.2017, 0.2172, 0.8564], ["Se", "4e", 0.2321, 0.1553, 0.5717], ["Se", "4e", 0.2343, 0.5879, 0.6787], ["Se", "4e", 0.3174, 0.7301, 0.1461], ["Se", "4e", 0.3643, 0.0584, 0.0695], ["Se", "4e", 0.3978, 0.0758, 0.3967]], "relaxed_in": "r²SCAN+rVV10", "starting_structure": "a measured one from the Crystallography Open Database"}, "ground_state": {"method": "r²SCAN+rVV10", "program": "our DFT code", "energy_above_hull_meV_per_atom": 0, "magnetic_order": "none"}, "notes_on_the_results": {"notes": ["Charges from +2 to 0 were calculated, in a supercell of 112 atoms whose images lie 12.5 Å apart. There, at one mean-value k-point, away from Γ, VASP relaxed nine defect structures with PBEsol, and then, with r²SCAN+rVV10, the best at each charge that the defect held. A relaxation stops, often at its first step in the second functional, once it is predicted to gain under 4 meV more in the first or 8 meV in the second, and that gain is counted. One that runs out of steps may have up to 50 meV left. The size correction (after Kumagai and Oba) uses a static permittivity of 17 to 50 by axis. Of three sites it is on the one that is lowest at a charge of +2, by 0.02 and 0.41 eV in PBEsol. Its other charges were started only there, and on another site its levels may differ. Of the eight sites that Se has, only three were calculated.", "VASP then ran DD-RSH-CAM on three of the defect's structures and on the perfect cell, with the atoms held. Those are the states that were stable in r²SCAN or might become so, and the hybrid hasn't tested any other charge. The valence-band top is the perfect cell's highest level, moved by r²SCAN's step from its k-point to the true top, and the gap of 1.7 eV is DD-RSH-CAM's by our DFT code. These values leave out spin–orbit coupling, which narrows the ground state's gap by 0.07 eV. DD-RSH-CAM's share of exact exchange falls from 100% at short range to 10% at long range, which is the inverse of the crystal's electronic permittivity, and is half way between at 0.4 Å.", "As the Fermi level rises through the gap, the defect's charge goes from +2 to 0. (+2/0) lies 0.78 eV above the valence-band top and 0.96 eV below the conduction-band bottom. It takes more than one electron at once, but there the charge +1 lies 0.02 eV higher, so near that a negative U isn't shown. No negative state was found to be stable in the gap.", "Counting from the valence-band top, the study from r²SCAN+rVV10's energies, in HSE06's gap of 1.6 eV, has (+2/+1) at 0.59 eV; (+1/0) at 0.66 eV. That puts (+2/+1) 1.05 eV and (+1/0) 0.99 eV below HSE06's conduction-band bottom.", "At a charge of +2, its 2 nearest Sb (at first 2.62 to 2.80 Å away) move by 0.1 to 0.5 Å outwards. At a charge of 0, its 2 nearest Sb (at first 2.62 to 2.80 Å away) move by up to 0.1 Å outwards and 0.5 Å inwards.", "At a charge of 0, DD-RSH-CAM leaves a force of 0.7 eV/Å, net of any in the perfect cell, on an atom, so that state might gain up to some tenths of an eV by relaxing.", "No run was made at a negative charge, since the search stops where PBEsol shows no level of the defect's own for more electrons, so such a state isn't ruled out.", "The study in r²SCAN has these doubts, which the hybrid hasn't tested. With the Fermi level at the conduction-band bottom, Sb on Se's site and a distant vacancy of Sb together cost 2.0 eV less, so there this vacancy may turn into such a pair."]}, "run_times": {"this_property": ["Our DFT code, r²SCAN DFPT permittivity and Born charges with their ground state (56 atoms, 12 k-points, further k-points of its own for the field's response): 9.8 min on 16 vCPUs (Intel Xeon).", "Our DFT code, RPA@r²SCAN dielectric matrix at one q-point with its ground state (56 atoms, 1 k-point, 6,904 empty bands, 100 eV screening cutoff): 32 min on 16 vCPUs (Intel Xeon).", "Our DFT code, DD-RSH-CAM single point (56 atoms, 4 k-points): 27 min on 32 vCPUs (Intel Xeon).", "Our DFT code, DD-RSH-CAM's screened stand-in single point with band energies (56 atoms, 4 k-points, bands at 3 k-points): 91 min on 32 vCPUs (Intel Xeon).", "Our DFT code, r²SCAN single point, 2 runs (56 atoms): 21 s (8 k-points) and 43 s (24 k-points) on 16 vCPUs (AMD EPYC).", "Our DFT code, r²SCAN single point with band energies, 6 runs (56 atoms, 8 k-points): from 32 s (bands at 11 k-points) to 1.9 min (bands at 53 k-points) on 16 vCPUs (AMD EPYC), summing to 7.0 min.", "Our DFT code, r²SCAN single point with band energies (56 atoms, 16 k-points, bands at 4 k-points): 3.2 min on 4 vCPUs (Intel Xeon).", "Our DFT code, HSE06 single point with band energies (56 atoms, 4 k-points, bands at 3 k-points): 95 min on 32 vCPUs (Intel Xeon).", "Our DFT code, r²SCAN DFPT Γ-point phonons, permittivity and Born charges with their ground state (56 atoms, 12 k-points, further k-points of its own for the field's response): 17 min on 16 vCPUs (AMD EPYC).", "Our DFT code, r²SCAN DFPT Γ-point phonons with their ground state (56 atoms, 36 k-points): 32 s on one H100 GPU.", "pydefect, finite-size charge corrections, 10 runs: 2 to 3 s each on 4 vCPUs, summing to 24 s.", "Its runs, timed or not, include those on the perfect crystal, and the semilocal search for the defect's structures."]}}